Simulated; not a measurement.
{"formula": "Sc4Pd2AuGa", "space_group": "R-3m", "property": "Mössbauer parameters", "of": {"nucleus": "197Au"}, "method": {"name": "r²SCAN", "program": "dft", "known_error": "Those of linear gold(I) were 11 to 38% too small, and those of square-planar gold(III) up to 1.9 mm/s off, most of all where the measured one is near zero."}, "notes": ["Spin–orbit coupling is left out, which can move the gradients at and beside Au. In our tests it moved some heavy elements' by next to nothing, and Bi's in Bi₂Se₃ by over half.", "The line was fitted to shifts from −1.47 to +2.45 mm/s, so one outside that range may be further off."], "structure": {"cell": {"a": 4.703, "c": 23.224}, "sites": [["Sc", "6c", 0, 0, 0.1239], ["Sc", "6c", 0, 0, 0.3751], ["Pd", "6c", 0, 0, 0.2437], ["Au", "3a", 0, 0, 0], ["Ga", "3b", 0, 0, 0.5]], "relaxed_in": "r²SCAN", "starting_structure": "a calculated one from the Alexandria database"}, "values": {"sites": {"Au": {"isomer_shift_mm_per_s": null, "quadrupole_splitting_mm_per_s": 0.02, "Vzz_1e21_V_per_m2": 0.181, "asymmetry": 0, "Vzz_axis": "along c (towards a neighbouring Sc)"}}}, "ground_state": {"method": "r²SCAN", "program": "dft", "energy_above_hull_meV_per_atom": 5, "magnetic_order": "none"}, "notes_on_the_results": {"notes": ["The parameters are for atoms at rest. Velocities are for the γ ray of 77.3 keV. The splitting has the sign of eQVzz, for the ground level's tabulated quadrupole moment Q of +547 mb (Stone, IAEA, INDC(NDS)-0833, 2021).", "At Au the isomer shift comes out as +6.49 mm/s.", "By Löwdin's projections in the DFT code, Au's d orbitals hold 9.57 electrons, and dxy + dx²−y² − (dxz + dyz)/2 − dz² is 0.00, with z along the axis of Vzz. These counts move charge from anions to cations, so they compare only between sites with like neighbours, and to about 0.03 electron. A positive imbalance makes Vzz more positive, but uneven p orbitals, which aren't counted, often outweigh it.", "The isomer shift is against a source in Pt, from the density at the nucleus by a straight line that is fitted to the measured shifts of 12 sites. It misses those by nearly a fifth of their range, so the shift isn't given as a value."]}, "run_times": {"this_property": ["r²SCAN single point with electric field gradients (8 atoms, 2,916 k-points): 2.2 min on 4 vCPUs (Intel Xeon).", "r²SCAN single point with electric field gradients on a coarser k-mesh as a check (8 atoms, 1,372 k-points): 73 s on 4 vCPUs (Intel Xeon).", "r²SCAN single point (8 atoms, 784 k-points): 25 s on 4 vCPUs (AMD EPYC).", "Together these used 15 vCPU-minutes."]}}